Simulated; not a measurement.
{"formula": "Ca2Ni3O8", "space_group": "C2/m", "property": "effective masses", "method": {"name": "r²SCAN+U without spin–orbit coupling or phonons, as the bare bands' conductivity masses, averaged over each edge's carriers at 300 K", "program": "The DFT code and BoltzTraP2 26.3.1", "known_error": "We have no test on bands as narrow as its holes', whose masses depend strongly on the functional and the U, and whose real carriers often hop as small polarons."}, "notes": ["A carrier's mass is the harmonic mean over directions.", "The distance to the next band is the least at one k-point, among the states within 0.1 eV of the edge.", "Values are capped at 50 mₑ. A heavier mass is only rough, and the interpolation's noise can make it far too light.", "Coordinates of k are in the reciprocal axes of the conventional cell.", "The remaining notes are on the crystal's structure and ground state.", "In a compound of low-spin Fe, Co or Ni without moments, the gap in r²SCAN+U can be too wide as well as too narrow."], "caution": "Some of these results are doubtful; see the notes after them.", "structure": {"cell": {"a": 10.896, "b": 5.728, "c": 4.876, "beta": 109.31}, "sites": [["Ca", "4i", 0.2768, 0, 0.8335], ["Ni", "2a", 0, 0, 0], ["Ni", "4h", 0, 0.2528, 0.5], ["O", "4i", 0.0944, 0, 0.3995], ["O", "4i", 0.3989, 0, 0.5385], ["O", "8j", 0.0987, 0.2231, 0.8891]], "relaxed_in": "r²SCAN+U (U = 2.4 eV on Ni)", "starting_structure": "a calculated one from the Materials Project"}, "values": {"electron_mass_mₑ": 2.1, "electron_masses_by_direction_mₑ": {"along b": 1.0, "at 2° from a": 2.3, "at 2° from the normal to the ab plane": 14}, "electron_density_of_states_mass_mₑ": 6.0, "effective_density_of_conduction_states_at_300_K_per_cm3": 3.7e+20, "conduction_bottom_at": "near k = (0.01, 0.44, −0.38)", "distance_to_the_next_conduction_band_eV": 0.17, "hole_mass_mₑ": 3.0, "hole_masses_by_direction_mₑ": {"along a": 1.9, "along b": 2.2, "normal to the ab plane": "over 50"}, "hole_density_of_states_mass_mₑ": 6.4, "effective_density_of_valence_states_at_300_K_per_cm3": 4.1e+20, "valence_top_at": "zone-boundary point k = (1, 0, −0.5)", "distance_to_the_next_valence_band_eV": 0.16}, "ground_state": {"method": "r²SCAN+U", "program": "dft", "energy_above_hull_meV_per_atom": 29, "magnetic_order": "none"}, "notes_on_the_results": {"notes": ["The conduction band comes within 0.02 eV of its bottom at a point near k = (0, 0.44, 0.5) too.", "Holes, whose edge lies at the zone-boundary point k = (1, 0, −0.5): 1.90 mₑ along a, 2.19 along b and 130 normal to the ab plane, with a harmonic mean of 3.02. Their density-of-states mass, with all bands and valleys, is 6.44 mₑ. At the edge's own wavevector, the next band lies 0.32 eV lower. Among the states within 0.1 eV of the edge, that vertical distance falls to about 0.16 eV.", "HSE06 puts the conduction bottom near k = (0, 0.44, 0.4), so the electrons' masses may differ from these.", "The gap of these bands, 1.15 eV, is well under HSE06's with spin–orbit coupling, 2.47, but HSE06 can overstate the gaps of such compounds, so either may be the nearer.", "The remaining notes are on the crystal's structure and ground state.", "Learned potentials relaxed some other structures of this formula and put them higher, and DFT didn't calculate them, so one may still be lower."]}, "run_times": {"this_property": ["r²SCAN+U single point with band energies, 5 runs (13 atoms, 300 k-points): from 10 s (bands at 114 k-points) to 15 s (bands at 262 k-points) on 16 vCPUs (AMD EPYC), summing to 61 s.", "r²SCAN+U single point with band energies (13 atoms, 300 k-points, bands at 2 k-points): 18 s on 4 vCPUs (AMD EPYC).", "BoltzTraP2, band interpolation and Boltzmann transport (13 atoms, 6 bands, 630 irreducible k-points): 9 s on 4 vCPUs (AMD EPYC).", "Together these used 18 vCPU-minutes."]}}